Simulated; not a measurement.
{"formula": "SrPd2P2", "space_group": "I4/mmm", "property": "phonon spectrum", "method": {"name": "harmonic phonons by finite displacements in r²SCAN", "program": "The DFT code for the forces and phonopy 4.13 for the interpolation, with our own scripts for the force constants and sums", "known_error": "In our tests on crystals that r²SCAN makes metals without moments, the entropy at 298 K was typically 2% from the measured one and at worst 13% too low (13 crystals), the highest optical frequency at Γ, without any longitudinal shift, typically 4% and at worst 14% (14), and the zone's boundary wasn't tested."}, "notes": ["The force constants are from frozen waves at 10 distinct wavevectors, on a superlattice that is at least 12 Å across.", "The electrons are smeared by 0.15 eV, which weakens any anomaly that comes from the Fermi surface.", "The sums over the modes are given whether or not the crystal survives to each temperature, and leave out anharmonicity, thermal expansion and the electrons' part.", "The k-points can move a metal's low modes far: in our tests a denser mesh raised one by half in one metal, and made a large imaginary one real in another.", "An instability that the Fermi surface causes between the calculated wavevectors could be missed, as could a weak one to a uniform strain.", "The Debye temperature is that of a Debye spectrum with the same mean frequency, and can lie far from the usual one, which rests on the sound waves.", "The dispersion's lines are in the reciprocal axes of the conventional cell, and run from Γ up to the wave that doubles the primitive cell. A point with * is interpolated, which is least sure for the lowest branches, and can make a real mode imaginary.", "Wavevectors q are in the reciprocal axes of the conventional cell."], "caution": "The crystal's structure or ground state is in some doubt; see the notes after the results.", "values": {"has_imaginary_modes": false, "highest_frequency_cm-1": 386, "optical_frequencies_at_gamma_cm-1": [82, 85, 85, 121, 121, 162, 186, 218, 218, 263, 263, 386], "frequencies_at_zone_boundary_cm-1": {"q = (1/2, 0, 1/2)": [55, 58, 71, 74, 77, 102, 131, 141, 151, 190, 221, 238, 251, 280, 361], "q = (0, 0, 1)": [67, 67, 83, 83, 100, 111, 112, 112, 142, 245, 245, 245, 245, 245, 366], "q = (1/2, 1/2, 0)": [71, 81, 84, 88, 98, 114, 124, 134, 147, 184, 234, 262, 268, 295, 368]}, "dispersion_cm-1": {"(ζ, 0, 0)": {"ζ = 0": [0, 0, 0, 82, 85, 85, 121, 121, 162, 186, 218, 218, 263, 263, 386], "ζ = 1/4*": [31, 56, 75, 75, 83, 84, 126, 129, 154, 180, 219, 220, 259, 275, 382], "ζ = 1/2": [52, 62, 69, 74, 88, 89, 131, 143, 148, 193, 220, 233, 252, 285, 369], "ζ = 3/4*": [66, 66, 78, 78, 97, 98, 121, 135, 142, 225, 237, 245, 246, 265, 366], "ζ = 1": [67, 67, 83, 83, 100, 111, 112, 112, 142, 245, 245, 245, 245, 245, 366]}, "(ζ, ζ, 0)": {"ζ = 0": [0, 0, 0, 82, 85, 85, 121, 121, 162, 186, 218, 218, 263, 263, 386], "ζ = 1/8*": [36, 41, 58, 78, 84, 86, 122, 126, 158, 181, 217, 222, 265, 265, 385], "ζ = 1/4": [60, 71, 73, 86, 87, 89, 124, 136, 150, 177, 227, 230, 268, 275, 379], "ζ = 3/8*": [69, 76, 86, 89, 92, 105, 130, 130, 147, 180, 234, 250, 269, 288, 372], "ζ = 1/2": [71, 81, 84, 88, 98, 114, 124, 134, 147, 184, 234, 262, 268, 295, 368]}, "(0, 0, ζ)": {"ζ = 0": [0, 0, 0, 82, 85, 85, 121, 121, 162, 186, 218, 218, 263, 263, 386], "ζ = 1/4*": [26, 26, 43, 83, 83, 84, 120, 120, 160, 192, 219, 219, 260, 260, 380], "ζ = 1/2": [49, 49, 78, 80, 80, 89, 117, 117, 154, 212, 224, 224, 255, 255, 370], "ζ = 3/4*": [63, 63, 82, 82, 96, 101, 113, 113, 147, 234, 234, 235, 251, 251, 366], "ζ = 1": [67, 67, 83, 83, 100, 111, 112, 112, 142, 245, 245, 245, 245, 245, 366]}}, "density_of_states": {"bin_width_cm-1": 20, "percent_of_modes": [0, 1, 4, 16, 16, 4, 10, 9, 1, 4, 2, 10, 8, 7, 3, 0, 0, 0, 6, 0]}, "mean_frequency_cm-1": 163, "mean_frequency_by_element_cm-1": {"Sr": 133, "Pd": 87, "P": 253}, "debye_temperature_of_the_mean_frequency_K": 312, "widest_gap_cm-1": 65, "branch_groups": [{"branches": 9, "range_cm-1": [0, 162], "kinetic_energy_percent": {"Pd": 65, "Sr": 31}}, {"branches": 5, "range_cm-1": [176, 295], "kinetic_energy_percent": {"P": 93}}, {"branches": 1, "range_cm-1": [360, 386], "kinetic_energy_percent": {"P": 100}}], "zero_point_energy_meV_per_atom": 30.3, "vibrational_free_energy_meV_per_atom": {"50 K": 30, "100 K": 25, "200 K": 4, "298 K": -28, "600 K": -169, "1000 K": -416}, "vibrational_entropy_J_per_K_mol_atoms": {"50 K": 4.6, "100 K": 13.3, "200 K": 26.7, "298 K": 35.7, "600 K": 52.6, "1000 K": 65.2}, "isochoric_heat_capacity_J_per_K_mol_atoms": {"50 K": 8.7, "100 K": 16.3, "200 K": 21.8, "298 K": 23.4, "600 K": 24.5, "1000 K": 24.8}, "isochoric_specific_heat_at_298_K_J_per_g_K": 0.323, "mean_on_site_force_constant_N_per_m": {"Sr": 98, "Pd": 54, "P": 125}, "rms_displacement_along_one_axis_at_298_K_Å": {"Sr": 0.082, "Pd": 0.109, "P": 0.081}, "rms_displacement_along_one_axis_at_0_K_Å": {"Sr": 0.04, "Pd": 0.045, "P": 0.049}, "rms_displacement_by_axis_at_298_K_Å": {"Sr": {"c": 0.08, "perpendicular to c": 0.083}, "Pd": {"c": 0.095, "perpendicular to c": 0.115}, "P": {"c": 0.079, "perpendicular to c": 0.083}}}, "measured": ["Measured: Debye temperature 302 K (single crystal, calorimetric, relaxation calorimetry)."], "structure": {"cell": {"a": 4.25, "c": 9.768}, "sites": [["Sr", "2a", 0, 0, 0], ["Pd", "4d", 0, 0.5, 0.25], ["P", "4e", 0, 0, 0.3862]], "relaxed_in": "r²SCAN", "starting_structure": "a measured one from the Crystallography Open Database"}, "ground_state": {"method": "r²SCAN", "program": "dft", "energy_above_hull_meV_per_atom": 6, "magnetic_order": "none"}, "notes_on_the_results": {"notes": ["The zone's boundary is listed only where a wave doubles the cell. The softest mode there has 92% of its kinetic energy on Pd, and moves the atoms mostly perpendicular to c. Pd moves furthest.", "The remaining notes are on the crystal's structure and ground state.", "Learned potentials relaxed some other structures of this formula and put them higher, and DFT didn't calculate them, so one may still be lower."]}, "run_times": {"this_property": ["r²SCAN single point (5 atoms, 1,024 k-points): 11 s on 4 vCPUs (AMD EPYC).", "r²SCAN single point, 35 runs: from 13 s (5 atoms, 1,024 k-points) to 68 s (20 atoms, 256 k-points) on 16 vCPUs (AMD EPYC), summing to 23 min.", "phonopy, phonon spectrum and thermal properties from given force constants (5 atoms): 2 s on 4 vCPUs (AMD EPYC).", "phonopy, phonon density of states from given force constants (5 atoms): 2 s on 4 vCPUs (AMD EPYC).", "phonopy, phonon dispersion from given force constants (5 atoms): 1 s on 4 vCPUs (AMD EPYC).", "Together these used 6.0 vCPU-hours."]}}